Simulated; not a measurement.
{"material": "amorphous Li₃₅Al₃₄Si₃₁ oxide", "family": "silicate glasses and oxynitrides", "design": {"base": "Al", "second": "Si", "second_percent": 31, "third": "Li", "third_percent": 35, "fourth": null, "fourth_percent": 0, "nitrogen": 0}, "nominal_atomic_percent": {"Al": 14.75, "Li": 15.18, "O": 56.62, "Si": 13.45}, "method": "One cell of this glass, which learned potentials quenched from the melt and DFT then relaxed. One cell's values scatter about the glass's. Springs kept the hot anions from pairing. So fast a quench leaves more disorder than a real glass has, and the composition may really crystallise or unmix. VASP then calculated the cells in r²SCAN+rVV10 at one k-point, without spin. A cell counts as relaxed if no force is over 0.15 eV/Å. A learned potential proposes how the ions follow a strain or a field, and directions in which it slides are pinned. That can leave one cell's modulus a fifth too high. The moduli are Voigt's averages, an upper bound. Neighbours are counted within 1.32 times the cation's usual distance to its three nearest anions, and their means are over the cations. The mean bond length averages each kind of bond's median. The formation energy is from the elements' crystals and molecules, whose runs had their own cutoff and k-meshes, with no correction. The electrons' responses are plain r²SCAN's. The spectrum is of independent electrons on a finer mesh, with the empty bands raised by HSE06's shift. Tauc's line is fitted where α is 30,000 to 200,000 per cm, and no gap is given where it ends well below the cells' lowest transitions. The index is at 633 nm, from ε∞ in a finite field, with that spectrum's dispersion.", "check_against_measurements": {"summary": "Against measurements on dense films and bulk glasses of oxides and oxynitrides, this method's mean error, and its root-mean-square error in a change, were: density 1% low and 5% (45 cases); Young's modulus 18% low and 21% (29 cases); index 1% high and 3% (34 cases); dielectric constant κ 3% low and 37% (76 cases); Tauc gap 13% low and 23% (31 cases, and 1 with no value). Over amorphous materials of all sorts, they were 1% high and 2% for 50 bond lengths, and 1% high and 13% for 53 coordination numbers. No formation energy or thermal conductivity was compared.", "properties": {"density": {"bar": "met", "least_change_taken_as_resolved": "12%"}, "Young's modulus": {"bar": "missed, with an error in a change of 21% (23% among films), against a bar of 11% and 64% for predicting no change", "least_change_taken_as_resolved": "26%"}, "refractive index": {"bar": "missed, with an error in a change of 4.1% among films, against a bar of 3.5% and 19% for predicting no change", "least_change_taken_as_resolved": "7%"}, "dielectric constant κ": {"bar": "missed, with an error in a change of 37% (45% among films), against a bar of 15% and 90% for predicting no change", "least_change_taken_as_resolved": "45%"}, "Tauc gap": {"bar": "missed, with an error in a change of 23%, against a bar of 9% and 39% for predicting no change", "least_change_taken_as_resolved": "26%"}, "mean bond length": {"bar": "missed, with an error in a change of 2.7% among films, against a bar of 2% and 22% for predicting no change", "least_change_taken_as_resolved": "4%"}, "mean coordination number": {"bar": "missed, with an error in a change of 13% (15% among films), against a bar of 10% and 69% for predicting no change", "least_change_taken_as_resolved": "17%"}}}, "atoms_in_the_cell": {"Al": 15, "Li": 15, "O": 56, "Si": 13}, "density_g_per_cm3": 2.55, "youngs_modulus_gpa": 101.327, "mean_coordination": 4.023, "mean_bond_length_angstrom": 1.798, "formation_energy_ev_per_atom": -2.959, "bulk_modulus_gpa": 64.321, "shear_modulus_gpa": 40.942, "failures": [], "structure_from_the_learned_potential": {"cubic_cell_side_angstrom": 10.532, "positions_angstrom": {"Al": [[8.802, 6.329, 7.572], [3.265, 1.185, 8.98], [7.677, 1.604, 0.417], [1.918, 3.448, 0.125], [0.146, 8.155, 9.497], [9.33, 9.283, 4.728], [3.277, 2.052, 3.257], [2.479, 3.934, 7.718], [4.62, 5.056, 5.755], [6.14, 1.487, 3.266], [0.805, 0.812, 4.84], [5.639, 6.232, 0.398], [3.034, 7.51, 6.342], [3.504, 5.142, 2.332], [10.011, 2.824, 0.886]], "Li": [[9.95, 10.148, 1.871], [7.849, 2.824, 7.351], [1.043, 3.784, 3.713], [1.573, 7.953, 1.534], [6.519, 6.154, 2.852], [4.964, 0.655, 0.673], [5.125, 2.517, 5.974], [0.906, 5.942, 7.61], [9.359, 0.21, 7.859], [9.111, 1.729, 3.231], [4.023, 10.424, 4.706], [5.619, 6.482, 8.161], [1.658, 9.23, 3.729], [10.045, 3.53, 8.667], [3.181, 8.774, 9.498]], "O": [[2.453, 5.494, 8.583], [2.769, 2.878, 9.191], [6.324, 9.687, 7.876], [2.681, 5.027, 0.59], [3.522, 1.06, 1.793], [6.384, 1.417, 1.537], [2.381, 0.799, 4.144], [0.471, 2.508, 5.039], [1.713, 7.486, 10.211], [3.324, 8.346, 4.737], [7.481, 2.419, 3.967], [5.802, 10.36, 3.803], [9.927, 3.765, 2.385], [2.968, 6.975, 2.429], [10.174, 6.953, 8.403], [8.837, 3.727, 5.745], [9.667, 2.02, 7.44], [1.367, 9.821, 1.83], [9.333, 6.55, 2.147], [9.392, 6.425, 5.946], [7.973, 5.016, 3.645], [4.247, 6.939, 10.033], [7.34, 7.306, 7.662], [3.683, 3.777, 6.5], [8.746, 5.838, 10.369], [6.208, 8.488, 5.588], [2.66, 0.033, 10.175], [2.617, 8.691, 7.562], [0.758, 10.089, 6.062], [1.298, 1.944, 0.98], [5.467, 7.801, 3.263], [4.401, 6.499, 6.722], [0.099, 8.117, 4.34], [0.748, 4.01, 7.162], [0.193, 5.471, 4.006], [8.407, 4.641, 8.187], [7.982, 8.806, 3.654], [1.567, 6.595, 5.968], [6.35, 1.758, 7.162], [7.559, 0.847, 9.391], [6.233, 4.338, 5.505], [8.56, 9.394, 6.364], [4.948, 0.9, 9.266], [0.431, 9.683, 8.636], [4.082, 5.722, 4.178], [8.168, 3.302, 10.519], [9.965, 0.195, 3.922], [6.977, 7.271, 0.989], [5.154, 5.326, 1.778], [9.501, 8.351, 0.3], [2.462, 0.747, 7.528], [0.29, 3.815, 10.242], [6.299, 5.179, 9.674], [9.193, 1.317, 1.257], [4.779, 2.204, 4.073], [2.678, 3.65, 2.807]], "Si": [[8.582, 7.115, 0.805], [6.438, 8.91, 4.036], [6.301, 0.721, 8.361], [3.961, 7.293, 3.671], [7.836, 4.689, 9.714], [7.559, 3.843, 4.74], [10.217, 3.037, 6.342], [7.163, 8.727, 6.881], [1.544, 9.94, 7.462], [9.471, 5.194, 2.987], [2.758, 6.24, 9.973], [2.144, 0.495, 1.119], [0.195, 6.707, 5.117]]}}, "structure_relaxed_by_dft": {"cubic_cell_side_angstrom": 10.485, "positions_angstrom": {"Al": [[8.764, 6.298, 7.526], [3.227, 1.221, 8.985], [7.637, 1.59, 0.396], [2.0, 3.439, 0.397], [0.165, 8.152, 9.441], [9.269, 9.261, 4.707], [3.249, 2.01, 3.136], [2.491, 3.912, 7.789], [4.577, 5.014, 5.73], [6.075, 1.525, 3.239], [0.806, 0.825, 4.817], [5.637, 6.228, 0.374], [3.014, 7.499, 6.338], [3.502, 5.157, 2.255], [10.014, 2.732, 0.916]], "Li": [[9.865, 10.038, 1.845], [7.836, 2.78, 7.338], [1.043, 3.731, 3.667], [1.467, 7.822, 1.531], [6.525, 6.154, 2.827], [4.955, 0.643, 0.645], [5.068, 2.491, 5.939], [0.906, 5.915, 7.582], [9.267, 0.226, 7.92], [9.026, 1.715, 3.199], [3.922, 10.291, 4.696], [5.576, 6.441, 8.115], [1.621, 9.153, 3.697], [10.087, 3.516, 8.734], [3.277, 8.767, 9.432]], "O": [[2.489, 5.539, 8.497], [2.787, 2.906, 9.303], [6.254, 9.609, 7.866], [2.714, 5.113, 0.556], [3.509, 0.952, 1.746], [6.342, 1.436, 1.518], [2.367, 0.812, 4.082], [0.532, 2.522, 5.066], [1.727, 7.511, 10.131], [3.291, 8.318, 4.724], [7.424, 2.403, 3.97], [5.708, 10.359, 3.796], [9.869, 3.667, 2.43], [2.934, 6.957, 2.411], [10.125, 6.952, 8.353], [8.816, 3.689, 5.731], [9.653, 2.005, 7.454], [1.335, 9.679, 1.822], [9.344, 6.482, 2.12], [9.337, 6.386, 5.897], [7.944, 4.996, 3.637], [4.276, 6.978, 9.947], [7.295, 7.256, 7.621], [3.67, 3.748, 6.532], [8.723, 5.803, 10.307], [6.153, 8.474, 5.559], [2.625, 10.467, 10.094], [2.634, 8.712, 7.539], [0.794, 10.034, 6.011], [1.247, 1.819, 1.016], [5.42, 7.771, 3.252], [4.392, 6.488, 6.647], [0.067, 8.082, 4.288], [0.766, 4.001, 7.206], [0.232, 5.427, 3.983], [8.389, 4.615, 8.133], [7.918, 8.813, 3.617], [1.553, 6.596, 5.944], [6.323, 1.716, 7.089], [7.532, 0.824, 9.321], [6.202, 4.328, 5.502], [8.506, 9.358, 6.343], [4.915, 0.912, 9.224], [0.4, 9.683, 8.589], [3.999, 5.647, 4.133], [8.155, 3.268, 10.449], [9.907, 0.223, 3.916], [6.975, 7.243, 0.992], [5.161, 5.32, 1.757], [9.487, 8.322, 0.308], [2.408, 0.836, 7.521], [0.38, 3.808, 10.34], [6.271, 5.145, 9.618], [9.127, 1.256, 1.245], [4.715, 2.341, 3.955], [2.623, 3.57, 2.443]], "Si": [[8.576, 7.073, 0.798], [6.372, 8.908, 4.011], [6.254, 0.701, 8.31], [3.917, 7.252, 3.663], [7.81, 4.655, 9.655], [7.529, 3.826, 4.743], [10.202, 3.033, 6.363], [7.109, 8.68, 6.852], [1.536, 9.947, 7.44], [9.446, 5.131, 2.981], [2.778, 6.279, 9.888], [2.105, 0.392, 1.098], [0.192, 6.681, 5.079]]}}, "run_times": ["melt and quench on the learned potential PET-MAD-S 1.6 (with VASP's single points, to correct its pressure), 6 runs (99 to 102 atoms): 5,829 to 6,080 s each on 4 vCPUs (Intel Xeon).", "r²SCAN+rVV10 relaxation in VASP, 6 runs (99 to 102 atoms): 238 to 414 s each on 16 vCPUs (AMD EPYC).", "r²SCAN response to a field in VASP, 4 runs (99 to 102 atoms): 467 to 572 s each on 16 vCPUs (AMD EPYC, Intel Xeon).", "r²SCAN+rVV10 force constants in VASP, 4 runs (99 to 102 atoms): 335 to 556 s each on 16 vCPUs (AMD EPYC, Intel Xeon).", "r²SCAN+rVV10 elastic constants in VASP, 6 runs (99 to 102 atoms): 578 to 1,043 s each on 16 vCPUs (AMD EPYC, Intel Xeon).", "HSE06 levels in VASP, 4 runs (99 to 102 atoms): 109 to 127 s each on 16 vCPUs (AMD EPYC).", "r²SCAN optical spectrum in VASP, 4 runs (99 to 102 atoms): 316 to 548 s each on 16 vCPUs (AMD EPYC, Intel Xeon)."]}